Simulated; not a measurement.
{"formula": "As2Se3", "space_group": "C2/m", "property": "point defect", "of": {"defect": "Dy on As's site", "site": ["As", "4i", 0.2955, 0, 0.8623]}, "method": {"name": "HSE06 supercell at one k-point, with the atoms relaxed from where r²SCAN+rVV10 left them after a search in PBEsol, and corrected for its size, with r²SCAN+rVV10's changes of energy in a larger supercell of 100 atoms, with the 4f electrons of Dy held in the core, as many as Dy³⁺ has", "program": "VASP 6.6.1, with our DFT code for the band gap and the permittivities, and pydefect 0.10.1 for the correction", "known_error": "This sort of defect wasn't checked systematically, but donors' levels deeper than 0.1 eV were 0.3 eV from measured ones on average, and anion vacancies' 0.5 eV; any level at which the 4f shell of Dy gains or loses an electron is missing, and so is any charge that needs one; those tests had no larger supercell and no relaxation in the hybrid."}, "notes": ["The 4f electrons of Dy are held in the core, so any band edge, level or trapping that they would bring is left out.", "An electron that might trap itself beside it wasn't sought. Only the nearest neighbours are listed, so longer bonds may be left out. An element's sites are numbered in the order in which the structure lists them.", "The remaining notes are on the crystal's structure and ground state.", "The measured crystal that matches it was made under high pressure, and may be only metastable at normal pressure.", "A real form can lie above another if it is made at high pressure or temperature. DFT can also misrank two forms, as r²SCAN puts rutile above anatase, and hcp Co above bcc."], "caution": "The crystal's structure or ground state is in some doubt; see the notes after the results.", "structure": {"cell": {"a": 13.679, "b": 3.734, "c": 9.503, "beta": 94.74}, "sites": [["As", "4i", 0.1154, 0, 0.4328], ["As", "4i", 0.2955, 0, 0.8623], ["Se", "4i", 0.1309, 0, 0.9661], ["Se", "4i", 0.2728, 0, 0.3346], ["Se", "4i", 0.4665, 0, 0.7111]], "relaxed_in": "r²SCAN+rVV10", "starting_structure": "a measured one from the Crystallography Open Database"}, "values": {"host_band_gap_eV": 1.01, "stable_charges": [0], "transition_levels": []}, "ground_state": {"method": "r²SCAN+rVV10", "program": "our DFT code", "energy_above_hull_meV_per_atom": 14, "magnetic_order": "none"}, "notes_on_the_results": {"notes": ["Charges from +2 to −2 were calculated, in a supercell of 50 atoms whose images lie 9.5 Å apart. There, at one mean-value k-point, away from Γ, VASP relaxed 48 defect structures with PBEsol, and then, with r²SCAN+rVV10, the best at each charge that the defect held. A relaxation stops, often at its first step in the second functional, once it is predicted to gain under 4 meV more in the first or 8 meV in the second, and that gain is counted. One that runs out of steps may have up to 50 meV left. The size correction (after Kumagai and Oba) uses a static permittivity of 13 to 99 by axis. Each of two sites of As had its own search through the charges. The numbers here are for the site As2, on which the defect costs least in r²SCAN+rVV10, to within 0.1 eV, in mid-gap.", "VASP then relaxed the perfect cell and three of the defect's structures in HSE06, on the same lattice but without dispersion forces. The perfect cell's atoms moved by up to 0.03 Å, which gained 0.11 eV, and the defect's structures were given the same moves beforehand. The valence-band top is the perfect cell's highest level, moved by r²SCAN's step from its k-point to the true top. The gap of 1.01 eV is HSE06's by our DFT code on r²SCAN's structure, less the 0.05 eV by which relaxing narrowed it at the cell's k-point.", "With r²SCAN+rVV10, VASP also relaxed the states that are stable or nearly so in a larger supercell, of 100 atoms whose images lie 13.7 Å apart, and corrected them likewise. That changed their energies by +0.19 eV at 0 and +0.54 eV at −2. HSE06 wasn't run in that cell, and its energies at those charges are given the same changes.", "The defect is neutral at every Fermi level, with no level found in the gap. No positive state was found to be stable in the gap (though the crossing (+2/0) lies only 0.03 eV inside the valence band). No negative state was found to be stable in the gap (though the crossing (0/−2) lies only 0.24 eV inside the conduction band).", "Counting from the valence-band top, the study from r²SCAN+rVV10's energies, in HSE06's gap of 1.06 eV on r²SCAN's structure, has no level in the gap.", "At a charge of 0, it has 6 Se at 2.79 to 2.82 Å, where As had 6 Se at 2.51 to 2.85 Å.", "At a charge of +2 it can rearrange, but the best such structure that was found misses being stable by 0.07 eV where it comes nearest: it has 6 Se at 2.74 to 2.84 Å, where As had 6 Se at 2.51 to 2.85 Å, and lies 0.5 Å off the site, and 2 Se atoms have moved 0.7 Å off their sites.", "The defect's own relaxation in HSE06 gained 0.05 eV at +2, 0.02 eV at 0 and 0.04 eV at −2.", "The levels on the other site are only for information, and are from r²SCAN+rVV10's energies in the first supercell, counted from HSE06's valence-band top. On As1 it costs 0.16 eV more in mid-gap, and has no level in the gap.", "The remaining notes are on the crystal's structure and ground state.", "The crystal lies 14 meV per atom above another structure of this formula, a measured one (COD 9011471) in space group P2_1/c, whose strongest bonds, judged by their lengths, form layers.", "At its size, the gap in r²SCAN+rVV10 is typically 20 to 40% too narrow, by our tests, and can be under half the real one."]}, "run_times": {"this_property": ["Our DFT code, r²SCAN single point, 2 runs (10 atoms): 6 s (40 k-points) and 14 s (160 k-points) on 4 vCPUs (AMD EPYC).", "Our DFT code, r²SCAN single point with band energies, 2 runs (10 atoms, 108 k-points): 7 s (bands at 67 k-points) and 11 s (bands at 157 k-points) on 16 vCPUs (AMD EPYC).", "Our DFT code, r²SCAN single point with band energies, 5 runs (10 atoms): from 9 s (108 k-points, bands at 10 k-points) to 18 s (108 k-points, bands at 55 k-points) on 4 vCPUs (AMD EPYC), summing to 65 s.", "Our DFT code, HSE06 single point with band energies (10 atoms, 81 k-points, bands at 13 k-points): 4.7 min on 16 vCPUs (AMD EPYC).", "Our DFT code, r²SCAN DFPT Γ-point phonons, permittivity and Born charges with their ground state (10 atoms, 108 k-points, 450-point k-mesh for the density and further k-points of its own for the field's response): 3.0 min on 16 vCPUs (AMD EPYC).", "pydefect, finite-size charge corrections, 52 runs: 2 to 4 s each on 4 vCPUs, summing to 2.5 min.", "Its runs, timed or not, include those on the perfect crystal, and the semilocal search for the defect's structures."]}}